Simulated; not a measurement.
{"film": "amorphous In–Ga–Zn oxide (In:Ga:Zn = 1:2:1)", "defect": "an oxygen vacancy", "method": "Plane-wave PAW DFT in VASP 6.6.1, with the potentials In_d, Ga_d_GW, Zn, O and H, at 450 eV, in a periodic amorphous cell of about 72 metal atoms, made self-consistent at the one k-point (¼, ¼, ¼). Each run begins with a rough one in PBEsol, which in a charged cell gives a BRMIX warning, as it starts from neutral atoms. Every run is a single point at a structure that r²SCAN relaxed in our DFT code, in a cell that a learned potential had quenched. A defect's structure is a minimum from a search about one site. It needn't be the lowest there, nor its charge the stable one. The cell has one defect for about 100 O, and a uniform background cancels any charge. Its O are matched to the perfect film's by the least movement, which also names any vacant site, and a distance from the defect is from the nearest of that site and its H. The O K edge is the absorption of X-rays by one O's 1s electron, in the dipole approximation, as the mean of three polarisations. The cell is made self-consistent, without spin, with a whole 1s electron or half of one taken from that O and from the cell, in the meta-GGA r²SCAN or LAK. With that density held, the empty levels are found at four special k-points. A line's energy is its level, plus the cost in total energy of the whole hole in the same functional, plus one constant for each method, which puts crystalline ZnO's highest peak at 537.6 eV, the median of seven published spectra, which span 1.1 eV. Lines are Gaussians, 1 eV wide at half height, and there are no vibrations or excitations of a second electron. Everything is for 528 to 548 eV. The edge is where the cross-section first reaches 0.25 Mb, the mean energy is weighted by it, and a peak is a maximum that stands out by 3% of the highest. An initial-state shift is the depth of r²SCAN's 1s level with no hole, less the mean in the perfect cell. For that, the levels of the half of the atoms that lie furthest from the defect are aligned with the perfect cell's. The O is the hydroxyl's, or at a vacancy the one within 4 Å whose level the vacancy changes most, up or down. It's compared with the O at the same site of the perfect film. A film's spectrum would be the mean over all its O. The initial-state shifts aren't corrected for the charged defect's periodic images or background. In, Ga and Zn count as bonded to O within 2.65, 2.35 and 2.5 Å, and to H within 2.45, 2.2 and 2.25, and H to O within 1.3.", "film's_making": "The film is modelled by 8 cubic, periodic and stoichiometric cells of 171 atoms, with no surface and no hydrogen of their own. A learned potential cooled each from a melt, at 10 K/ps from 1,900 to 700 K, at no pressure. r²SCAN relaxed the cells to zero pressure, though a cube keeps a shear stress of about 1 GPa, and aged them: it put a vacancy (neutral, and +2) or a proton at each O, or a hydride beside each metal atom, relaxed, undid that and relaxed again, and kept any form that was over 0.04 eV lower with no O–O or metal–metal bond. A wider search can still find lower ones. A sputtered or ALD film isn't made so, and its structure may differ.", "known_errors": "At three sites in r²SCAN with a whole hole, a 3×3×3 mesh in place of the four k-points changed the cross-section by 1% on average, and moved the edge and peaks by at most 0.1 eV, though a faint peak can come or go. No larger cell was tried, and no second code has repeated a spectrum.", "lab_check": "Six measured peaks of crystalline β-Ga₂O₃, In₂O₃ and Mg(OH)₂ were compared with our nearest ones. On the scale that we had fixed beforehand, from the highest peaks of ZnO and MgO, r²SCAN's with a whole hole were 1.0 eV off on average, or 30% of the peaks' spacing, which misses our bar of 15%. That matched different peaks of MgO, so after seeing the spectra we set the scale here on ZnO alone. On it the miss is 0.5 eV (15%) with a whole hole in either functional, which is no fresh test. Half a hole does as well on the oxides, but gives no separate first peak in the hydroxide. The heights weren't checked, and we found no measured spectrum of a film like these or of a defect.", "series": "O K edges: oxygen vacancies in amorphous In–Ga–Zn oxide (In:Ga:Zn = 1:2:1)", "cell": {"name": "cell 8, site 91", "atoms_with_no_defect": "In18 Ga36 Zn18 O99", "side_Å": 12.93, "film's_density_g/cm³": 5.66}, "charge": "+2", "metals_about_the_vacant_site_in_the_perfect_film": "InZn2", "atoms_within_4_Å_of_the_defect_or_described_below,_by_their_numbers_in_this_cell,_xyz_in_Å": "the vacant site: 0.00 0.00 0.00; O 111: 0.26 -1.11 -1.51; Zn 55: -1.49 -0.49 -1.21; In 6: 1.50 -1.32 0.09; Zn 56: -0.87 1.55 1.11; O 74: -2.27 1.06 -0.34; O 133: -0.18 0.40 2.62; O 102: -0.05 -2.39 1.35; O 79: -0.02 3.07 0.35; O 126: 1.82 1.70 -1.88; O 136: 3.22 -0.49 -1.01; O 76: 2.42 -1.52 1.98; Ga 51: 1.26 3.13 -0.93; O 93: -2.96 -0.68 2.01; O 152: -1.48 -0.03 -3.33; In 15: 0.57 -1.72 3.26; O 96: -2.75 -2.00 -1.77; O 154: -2.40 1.86 2.35; Ga 37: -3.58 0.91 1.14; Ga 53: -1.98 0.14 3.38", "about_this_form": ["The film doesn't go back once this defect is undone, so its changes include a lasting rearrangement."], "O": "atom 74", "is": "the most changed O within 4 Å", "neighbours_(and_how_many_O_each_metal_has)": "Zn at 1.94 Å (4 O), Ga at 1.98 Å (5 O), Zn at 2.08 Å (4 O), Ga at 2.15 Å (5 O)", "from_the_defect_Å": 2.52, "in_the_perfect_film": "Ga at 1.89 Å (5 O), Ga at 1.89 Å (5 O), Zn at 1.98 Å (4 O)", "moved_from_there_Å": 0.38, "initial-state_shift_in_r²SCAN_eV": 0.51, "of_which_the_change_from_the_perfect_film_eV": 0.89, "absorption_in_the_perfect_film": {"cross-section_in_Mb_at_every_0.5_eV_from_528_eV": {"r²SCAN, whole hole": "0.00 0.00 0.00 0.00 0.00 0.01 0.03 0.08 0.14 0.24 0.40 0.66 0.90 1.19 1.37 1.19 0.97 0.85 0.80 0.76 0.71 0.67 0.66 0.63 0.59 0.58 0.53 0.44 0.39 0.38 0.37 0.33 0.31 0.32 0.33 0.33 0.30 0.29 0.29 0.29 0.30", "r²SCAN, half a hole": "0.00 0.00 0.00 0.00 0.01 0.03 0.06 0.09 0.14 0.22 0.35 0.46 0.62 0.90 1.18 1.29 1.21 1.14 1.11 1.03 0.90 0.83 0.87 0.87 0.82 0.75 0.67 0.58 0.53 0.52 0.46 0.41 0.41 0.42 0.41 0.37 0.34 0.33 0.32 0.33 0.33", "LAK, whole hole": "0.00 0.00 0.00 0.00 0.00 0.01 0.03 0.08 0.15 0.25 0.42 0.66 0.88 1.19 1.33 1.14 0.95 0.85 0.81 0.72 0.66 0.64 0.62 0.58 0.55 0.56 0.52 0.44 0.39 0.38 0.36 0.31 0.29 0.30 0.32 0.32 0.29 0.26 0.27 0.29 0.30"}, "peaks_in_eV_(and_Mb)": {"r²SCAN, whole hole": "534.9 (1.37)", "r²SCAN, half a hole": "535.5 (1.29), 539.2 (0.88)", "LAK, whole hole": "534.9 (1.34)"}, "edge_eV": {"r²SCAN, whole hole": 532.54, "r²SCAN, half a hole": 532.64, "LAK, whole hole": 532.5}, "mean_energy_eV": {"r²SCAN, whole hole": 538.43, "r²SCAN, half a hole": 538.85, "LAK, whole hole": 538.38}}, "absorption_with_the_defect": {"cross-section_in_Mb_at_every_0.5_eV_from_528_eV": {"r²SCAN, whole hole": "0.00 0.00 0.00 0.00 0.00 0.01 0.06 0.13 0.22 0.37 0.56 0.87 1.31 1.42 1.29 1.06 0.78 0.67 0.61 0.62 0.67 0.63 0.55 0.47 0.43 0.43 0.45 0.45 0.41 0.37 0.37 0.39 0.39 0.38 0.38 0.39 0.39 0.37 0.37 0.37 0.36", "r²SCAN, half a hole": "0.00 0.00 0.00 0.00 0.00 0.03 0.09 0.15 0.22 0.30 0.41 0.67 1.09 1.42 1.47 1.32 1.13 0.92 0.77 0.80 0.90 0.88 0.72 0.61 0.57 0.56 0.57 0.55 0.48 0.46 0.47 0.48 0.48 0.46 0.45 0.44 0.43 0.42 0.43 0.40 0.40", "LAK, whole hole": "0.00 0.00 0.00 0.00 0.00 0.03 0.09 0.14 0.24 0.40 0.60 0.99 1.33 1.27 1.17 1.00 0.79 0.68 0.58 0.58 0.62 0.59 0.52 0.45 0.42 0.42 0.43 0.44 0.41 0.36 0.36 0.37 0.38 0.37 0.36 0.37 0.37 0.35 0.35 0.36 0.35"}, "peaks_in_eV_(and_Mb)": {"r²SCAN, whole hole": "534.3 (1.43), 538.0 (0.68)", "r²SCAN, half a hole": "534.8 (1.49), 538.2 (0.92)", "LAK, whole hole": "534.1 (1.35), 538.0 (0.62)"}, "edge_eV": {"r²SCAN, whole hole": 532.11, "r²SCAN, half a hole": 532.17, "LAK, whole hole": 532.02}, "mean_energy_eV": {"r²SCAN, whole hole": 538.4, "r²SCAN, half a hole": 538.67, "LAK, whole hole": 538.3}}, "change_from_the_perfect_film_eV": {"edge": {"r²SCAN, whole hole": -0.43, "r²SCAN, half a hole": -0.47, "LAK, whole hole": -0.49}, "mean energy": {"r²SCAN, whole hole": -0.04, "r²SCAN, half a hole": -0.19, "LAK, whole hole": -0.08}}, "run_times": ["r²SCAN ground state, with core levels and field gradients, in VASP, 2 runs (170 to 171 atoms): 720 to 754 s each on 16 vCPUs (AMD EPYC, Intel Xeon).", "r²SCAN single point with a core hole, and its absorption at that density, in VASP, 2 runs (170 to 171 atoms): 4,304 to 5,355 s each on 16 vCPUs (AMD EPYC).", "r²SCAN single point with half a core hole, and its absorption at that density, in VASP, 2 runs (170 to 171 atoms): 1,700 to 2,391 s each on 16 vCPUs (AMD EPYC).", "LAK single point with a core hole, and its absorption at that density, in VASP, 2 runs (170 to 171 atoms): 1,858 to 3,837 s each on 16 vCPUs (Intel Xeon).", "LAK ground state, with core levels and field gradients, in VASP, 2 runs (170 to 171 atoms): 942 to 1,060 s each on 16 vCPUs (AMD EPYC, Intel Xeon)."]}